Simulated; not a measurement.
{"formula": "K2CdPb", "space_group": "Cmcm", "property": "spontaneous polarisation and its reversal", "method": {"name": "the symmetry of the structure as r²SCAN relaxed it, within 0.03 Å", "program": "dft", "known_error": "A shallow polar well can be lost in this method, as that of SbSI, a real ferroelectric, was in our tests."}, "notes": ["The values leave out spin–orbit coupling.", "The remaining notes are on the crystal's structure and ground state.", "A measured crystal that otherwise matches it is reported with a distortion to a lower symmetry, which the calculated one lacks.", "The crystal's relaxation began in space group Ama2 with 8 atoms in the primitive cell, and ended within 0.03 Å of the higher symmetry of space group Cmcm.", "The ground state's two gaps alone don't show whether spin–orbit coupling has inverted the bands.", "Without spin–orbit coupling, the gap in r²SCAN of a compound of Pb, Bi or Po can be far wider than the real one, as it is in PbTe and Bi₂Te₃."], "structure": {"cell": {"a": 11.027, "b": 8.646, "c": 6.504}, "sites": [["K", "8g", 0.1736, 0.354, 0.25], ["Cd", "4a", 0, 0, 0], ["Pb", "4c", 0, 0.7285, 0.25]], "relaxed_in": "r²SCAN", "starting_structure": "a measured one from the Crystallography Open Database"}, "values": {"spontaneous_polarisation_μC_per_cm2": 0}, "ground_state": {"method": "r²SCAN", "program": "dft", "energy_above_hull_meV_per_atom": 0, "magnetic_order": "none"}, "notes_on_the_results": {"notes": ["The polar starting structure relaxes into one that isn't polar, and so has nothing to reverse."]}}